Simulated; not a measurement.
{"formula": "Ce3Ru2In3", "space_group": "C2/m", "property": "Bader charges", "method": {"name": "r²SCAN, with Bader's analysis of the density", "program": "our DFT code", "known_error": "In our tests on over 100 crystals, our DFT code's and VASP's mean charges of an element differed by 0.01 e in the median, and by about 0.3 e at most, in perchlorates, where our DFT code's match a calculation with all the electrons."}, "notes": ["Sites are numbered by element in the order of the structure's list, and are given only where an element's atoms differ by 0.05 e or more.", "A Bader charge is not an oxidation state: in a salt it's usually smaller, and in an alloy it also counts how the atoms share the space.", "Our own script averages the atoms' charges, and gives any maximum of the density on a bond between two like atoms of a non-metal or metalloid to those atoms.", "Electrons between the atoms, as in an electride, count as an atom's unless the density has a maximum there.", "The remaining notes are on the crystal's structure and ground state.", "r²SCAN leaves the 4f electron of trivalent Ce at the Fermi level, which can make an insulator a metal. A partly filled 4f shell has several states in r²SCAN, and a calculation can end in one that is up to 0.1 eV per atom above the lowest.", "r²SCAN can give a metal moments that are too large, or that the real one lacks, and can choose the wrong order."], "caution": "The crystal's structure or ground state is in some doubt; see the notes after the results.", "values": {"mean_charges_e": {"Ce": 1.16, "Ru": -1.01, "In": -0.49}, "charges_of_unlike_sites_e": {"Ce1": 1.27, "Ce2": 1.11, "In1": -0.96, "In2": -0.26}, "mean_basin_volumes_Å3": {"Ce": 23.0, "Ru": 22.0, "In": 28.1}}, "structure": {"cell": {"a": 16.544, "b": 4.868, "c": 4.923, "beta": 95.93}, "sites": [["Ce", "2a", 0, 0, 0], ["Ce", "4i", 0.1733, 0, 0.5638], ["Ru", "4i", 0.2098, 0, 0.138], ["In", "2d", 0, 0.5, 0.5], ["In", "4i", 0.3668, 0, 0.9695]], "relaxed_in": "r²SCAN", "starting_structure": "a calculated one from the Materials Project"}, "ground_state": {"method": "r²SCAN", "program": "our DFT code", "energy_above_hull_meV_per_atom": 1, "magnetic_order": "ferromagnetic", "kind_of_order_is_decided_in_this_method": false}, "notes_on_the_results": {"notes": ["The remaining notes are on the crystal's structure and ground state.", "The magnetic order is undecided, since the lowest states are too close to rank with confidence."]}, "run_times": {"this_property": ["Our DFT code, r²SCAN single point with Bader charges (8 atoms, 480 k-points, spin-polarised): 4.4 min on 16 vCPUs (AMD EPYC)."]}}